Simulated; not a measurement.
{"formula": "TiO2", "space_group": "I4_1/amd", "property": "the electronic and static permittivities, Born charges and optical vibrations at Γ", "method": {"name": "the dielectric response, starting from the crystal as relaxed in HSEsol", "program": "our DFT code", "run_in": "HSEsol", "as_run": ["Our DFT code calculated the response to a field and the vibrations at Γ by perturbation theory in HSEsol, for the relaxed crystal."], "by_quantity": ["birefringence: HSEsol, of the electrons alone, at long wavelengths; in size", "refractive index: HSEsol, of the electrons alone, at long wavelengths"], "in_general": "Perturbation theory gives the electronic permittivity and, except in most magnets, the Born charges. Where it can't take the ground state's functional, another stands in. Harmonic vibrations give the ions' part. Against measurements, r²SCAN's electronic permittivity was typically 5% off (HSE06's 2%), at worst 31% high or 66% low, and the top frequency 3%. Across 120 crystals, r²SCAN's static permittivity was typically 4% off below 20, and 21% above. Our DFT code gives the electrons' response and force constants. A repeat uses VASP. Our own scripts take slopes where runs give only forces or Berry phases, impose symmetry and sum rules, find the modes, and apply Gonze and Lee's formulas."}, "notes": ["Our DFT code calculated the response to a field and the vibrations at Γ by perturbation theory in HSEsol, for the relaxed crystal."], "values": {"electronic_permittivity": 5.31, "static_permittivity": 37.4, "refractive_index": 2.305, "birefringence": 0.063, "lowest_optical_vibration_at_Γ_in_cm⁻¹": 152, "highest_vibration_at_Γ_without_the_longitudinal_shift_in_cm⁻¹": 653, "highest_vibration_at_Γ_with_the_longitudinal_shift_in_cm⁻¹": 901}, "structure": {"origin_choice": 2, "cell": {"a": 3.74, "c": 9.498}, "sites": [["Ti", "4a", 0, 0.75, 0.125], ["O", "8e", 0, 0.25, 0.0818]], "relaxed_in": "HSEsol", "starting_structure": "a measured one from the Crystallography Open Database"}, "notes_on_the_results": {"notes": ["Electronic permittivity ε∞, with the ions held: 5.41 in the plane of a and b and 5.12 along c, with a mean of 5.31. Well below the gap and above the vibrations, the mean gives a refractive index of 2.305, and the birefringence is 0.063, with the lower index for a field along c.", "Born charges in e, as means over directions: Ti +5.97, O −2.99 (principal values −5.09, −2.76 and −1.11).", "Static permittivity, with the ions free and the cell held: 44.7 in the plane of a and b and 22.7 along c, with a mean of 37.4. Of the 32.1 that the ions add to the mean, 20.8 comes from the vibration at 260 cm⁻¹ (kinetic energy 62% O and 38% Ti), 5.87 from that at 366 cm⁻¹ (60% O and 40% Ti) and 5.42 from that at 441 cm⁻¹ (97% O). The polar vibrations' mean frequency, weighted by what each adds and taken over inverse squares, is 291 cm⁻¹.", "Optical vibrations at Γ, without the longitudinal shift, in cm⁻¹: 152 (×2), 187 (×2), 260* (×2), 366*, 404, 441* (×2), 523, 543, 574, 653 (×2). Those marked * are infrared-active. The lowest one's kinetic energy is 100% Ti, and the highest one's 100% O. With the field that a long polar wave brings, the highest frequency in any direction is 901 cm⁻¹, and that vibration's kinetic energy is 71% O and 29% Ti."]}, "run_times": {"this_calculation": ["Our DFT code, HSEsol DFPT Γ-point phonons with their ground state (6 atoms, 243 k-points): 2.8 min on 16 vCPUs (AMD EPYC).", "Our DFT code, HSEsol single point (6 atoms, 75 k-points): 13 s on 16 vCPUs (AMD EPYC).", "Our DFT code, HSEsol DFPT permittivity and Born charges with their ground state (6 atoms, 75 k-points, 144-point k-mesh for the field's response in a reduced basis, 4×4×4 k-mesh for the exact exchange in that response): 12 min on 16 vCPUs (Intel Xeon).", "Together these used 4.0 vCPU-hours."]}}